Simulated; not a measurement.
{"formula": "Ba6Y2Ga4O15", "space_group": "P2/c", "property": "orbital make-up of the electronic states", "method": {"name": "r²SCAN, with Löwdin's projections of the states", "program": "our DFT code", "known_error": "In our tests on 61 crystals, our DFT code and VASP agreed within 0.05 eV on a centre and 1 point on a share nine times in ten, but another choice of orbitals often changes a share by 10 to 60% of itself, and typically moves a centre by 0.1 eV, or by 0.3 for an early metal's d and 0.7 for a metal's p."}, "notes": ["Our DFT code projects the states on free atoms' orbitals, made orthogonal by Löwdin's method, and our own script averages over energy, so counts and shares are approximate.", "A shell's centre is the mean energy of the middle 80% of its filled states, over all its element's atoms, and its marks are the means around their 10% and 90% points. Its count includes its share of the bonds, so a formally empty shell has one too.", "What a shell has below the lowest energy that is counted, as in the 2s bands of N, O and F, is left out, so its count can be short.", "Energies are from the valence-band top, and states are counted down to −12 eV, or −17 for Ba 5p and Ga 4s. A shell may have gaps between its marks, so its centre is a mean and needn't be a level. Weight in a distant band can pull a mark far out, and the centre too.", "The shares of the highest filled and the lowest empty state are means over any states that are degenerate with them. Those within 0.3 eV can differ, since a flatter band nearby can outweigh that state.", "The empty d shell of Ba is projected on for the shares, and not for the counts.", "The d shells of Ba and Y are wide enough to take in part of the neighbours' states, so their weight in the filled states can be too high.", "These states are calculated without spin–orbit coupling, which would split Ba 5p.", "The remaining notes are on the crystal's structure and ground state.", "The gap in r²SCAN is typically 20 to 30% too narrow, by our tests."], "caution": "Some of these results are doubtful; see the notes after them.", "values": {"filled_shells": {"Ba 5p": {"electrons_per_atom": 5.9, "centre_eV": -10.44, "lower_mark_eV": -10.8, "upper_mark_eV": -9.6}, "Y 4d": {"electrons_per_atom": 1.3, "centre_eV": -2.02, "lower_mark_eV": -5.7, "upper_mark_eV": -0.9}, "Ga 4s": {"electrons_per_atom": 0.5, "centre_eV": -4.87, "lower_mark_eV": -11.3, "upper_mark_eV": -3.7}, "Ga 4p": {"electrons_per_atom": 0.8, "centre_eV": -2.5, "lower_mark_eV": -5.6, "upper_mark_eV": -1.5}, "O 2p": {"electrons_per_atom": 5.1, "centre_eV": -1.27, "lower_mark_eV": -3.4, "upper_mark_eV": -0.2}}, "shares_within_0.3_eV_of_the_valence_band_top_percent": {"O 2p": 93, "Ba 5d": 2, "the rest": 4}, "shares_within_0.3_eV_of_the_conduction_band_bottom_percent": {"Ba 5d": 21, "O 2p": 10, "Ga 4p": 5, "Ga 4s": 4, "Y 4d": 2, "the rest": 57}, "shares_of_the_highest_filled_state_percent": {"O 2p": 95, "Ba 5d": 1, "the rest": 4}, "shares_of_the_lowest_empty_state_percent": {"Ba 5d": 17, "O 2p": 8, "Ga 4p": 5, "Ga 4s": 4, "Y 4d": 2, "the rest": 64}}, "structure": {"cell": {"a": 7.956, "b": 5.973, "c": 18.48, "beta": 91.27}, "sites": [["Ba", "2e", 0, 0.2212, 0.25], ["Ba", "2f", 0.5, 0.1719, 0.25], ["Ba", "4g", 0.0268, 0.2508, 0.5904], ["Ba", "4g", 0.5005, 0.2546, 0.9209], ["Y", "4g", 0.2466, 0.2482, 0.4103], ["Ga", "4g", 0.2296, 0.2737, 0.7665], ["Ga", "4g", 0.2452, 0.2454, 0.0582], ["O", "2e", 0, 0.6976, 0.25], ["O", "4g", 0.048, 0.2666, 0.1092], ["O", "4g", 0.2325, 0.014, 0.5029], ["O", "4g", 0.2322, 0.4824, 0.9917], ["O", "4g", 0.2478, 0.0507, 0.8368], ["O", "4g", 0.2771, 0.457, 0.3094], ["O", "4g", 0.3113, 0.1675, 0.6828], ["O", "4g", 0.4671, 0.2556, 0.0903]], "relaxed_in": "r²SCAN", "starting_structure": "a calculated one from the Materials Project"}, "ground_state": {"method": "r²SCAN", "program": "our DFT code", "energy_above_hull_meV_per_atom": 0, "magnetic_order": "none"}, "notes_on_the_results": {"notes": ["The highest energy at which Ba 5p holds most of the states is −10.10 eV, and the next band begins 4.65 eV above that.", "The rest of the states lies in shells that aren't named, such as most elements' outer s, or in no orbital, as between the atoms. At the conduction-band bottom it is so large that the named shells are a poor description. Most metals' empty p shells aren't projected on, so their neighbours' counts and shares take in part of that weight."]}, "run_times": {"this_property": ["Our DFT code, r²SCAN single point with density of states, 2 runs (54 atoms, 60 k-points, 210-point k-mesh for the density of states): 4.6 to 4.7 min each on 16 vCPUs (AMD EPYC).", "Of these, the runs added for the analysis of the shells (methods run: r²SCAN) used 74 vCPU-minutes.", "Of these, the runs added for the analysis of the band edges (methods run: r²SCAN) used 74 vCPU-minutes.", "A calculation may also rest on runs that weren't added for it."]}}